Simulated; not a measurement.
{"formula": "K2HgUCl6", "space_group": "R3", "property": "relaxed structure and formation energy", "method": {"name": "r²SCAN+U (U = 1 eV on uranium)", "program": "dft", "known_error": "On oxides and halides of Ce and uranium in our tests, it missed measured formation enthalpies by 0.04 eV per atom on average."}, "notes": ["A learned potential took the relaxation's first steps, and DFT finished it. No distortion of lower symmetry was looked for, except any that an order of spins or orbitals brings, so the crystal may be unstable against one.", "The values with spin–orbit coupling rest on a further run, with no atom moved and the spins started along c. All the others leave it out.", "The hull is built from a list of measured and predicted phases of these elements, in the same method. Most of those were relaxed by a learned potential and then loosely by DFT, which in a few left the potential's cell as it was.", "The energies of the metals with a U, and of O₂, F₂ and Cl₂, each have a shift that is fitted to measured formation enthalpies.", "A label such as K1 counts that element's sites, in the structure's order.", "Our list of phases has no other structure of this formula, so none was compared.", "The moments on uranium are the spins alone, without the orbital moment, which opposes the spin and is usually as large or larger. The real moments on uranium, and their order, may be quite different, or they may vanish.", "Uranium has no stable isotope, so this crystal is radioactive.", "The formation energy isn't corrected for spin–orbit coupling.", "In our tests on UO₂, CeO₂ and CeF₃, the gap in r²SCAN+U was about 1 to 3 eV too narrow (against the measured gaps in Chen and Kaltsoyannis, J. Phys. Chem. C 126, 11426, 2022; Lukens et al., Chemical Science, 2023; and Itoh et al., Journal of Luminescence, 2009).", "r²SCAN+U can choose the wrong magnetic order, or give one to a crystal that really has none."], "caution": "Some of these results are doubtful; see the notes after them.", "structure": {"cell": {"a": 7.692, "c": 22.03}, "sites": [["K", "3a", 0, 0, 0], ["K", "3a", 0, 0, 0.4712], ["Hg", "3a", 0, 0, 0.1692], ["U", "3a", 0, 0, 0.6573], ["Cl", "9b", 0.0375, 0.611, 0.2513], ["Cl", "9b", 0.0643, 0.3661, 0.3906]], "relaxed_in": "r²SCAN+U (U = 1 eV on uranium)", "before_relaxation": {"source": "a calculated one from the Alexandria database", "space_group": "R3", "cell": {"a": 7.844, "c": 22.133}, "sites": [["K", "3a", 0, 0, 0], ["K", "3a", 0, 0, 0.4728], ["Hg", "3a", 0, 0, 0.1738], ["U", "3a", 0, 0, 0.6616], ["Cl", "9b", 0.046, 0.6178, 0.256], ["Cl", "9b", 0.0668, 0.374, 0.3944]]}}, "values": {"formation_energy_eV_per_atom": -1.935, "energy_above_hull_meV_per_atom": 55, "band_gap_eV": 1.66, "gap_is_direct": true, "least_direct_gap_eV": 1.66, "density_g_per_cm3": 3.22, "volume_Å3_per_atom": 37.62, "magnetic_order": "ferromagnetic", "kind_of_order_is_decided_in_this_method": false, "net_moment_μB_per_formula_unit": 2.0, "band_gap_with_spin_orbit_eV": 1.59, "dimensions_of_bonding": 3, "is_polar": true, "nearest_neighbours_Å": {"U–Cl": 2.64, "K–Cl": 3.14, "Hg–Cl": 3.63}, "neighbours": {"K1": "6 Cl (3 at 3.14 and 3 at 3.20 Å) and 1 Hg at 3.73 Å", "K2": "6 Cl (3 at 3.15 and 3 at 3.26 Å)", "Hg": "6 Cl (3 at 3.63 and 3 at 3.84 Å) and 1 K at 3.73 Å [HgCl₆ octahedron, angles 83 to 97°]", "U": "6 Cl (3 at 2.64 and 3 at 2.65 Å) [UCl₆ octahedron, angles 87 to 93°]", "Cl1": "1 U at 2.64 Å, 2 K at 3.14 and 3.26 Å and 1 Hg at 3.63 Å", "Cl2": "1 U at 2.65 Å, 2 K at 3.15 and 3.20 Å and 1 Hg at 3.84 Å"}, "lowest_mixture_of_other_formulas": [{"formula": "K2UCl6", "space_group": "P2_1/c", "share_of_atoms": 0.9, "formation_energy_eV_per_atom": -2.212, "structure_is_from": "Alexandria"}, {"formula": "Hg", "share_of_atoms": 0.1}], "energy_above_that_mixture_meV_per_atom": 55}, "notes_on_the_results": {"notes": ["Through its 6 Cl, Hg shares corners with 6 U. Through its 6 Cl, U shares corners with 6 Hg. That count leaves out K.", "The formation energy is relative to bcc K, solid Hg, uranium's fitted energy and Cl₂'s fitted energy.", "The magnetic order is undecided, since the lowest states are too close to rank with confidence. The spins lie 7.6 Å or more apart and hardly couple, so they would be paramagnetic at all but the lowest temperatures.", "An order of the f orbitals strains the crystal by up to 1.4% and shifts atoms by up to 0.07 Å, which is averaged out in the structure that is given. Before that averaging, U has 6 Cl at 2.62 to 2.66 Å.", "Occupations of the f shells' natural orbitals, out of 1 for each spin, with U = 1 eV on uranium: U, majority 1.00 × 2, 0.13 × 2, 0.09, 0.06, 0.00 and minority 0.10, 0.09 × 2, 0.04, 0.03 × 2, 0.00. These 5f orbitals are found without spin–orbit coupling, which would mix them, so the real states are combinations of them.", "The electrons with a U may settle in several states, and this is the lowest that a search found in this cell. The orbitals with a U have less symmetry than the starting structure, and the atoms were free to follow. An order of f orbitals can distort a crystal far more here than it really does.", "The band gap is direct, at the zone-boundary point k = (0.5, 0, 0.5). Both edges of the gap belong to the majority spin. The conduction bands are as low at Γ, to within 0.01 eV. Here k is in the reciprocal axes of the conventional cell."]}, "run_times": {"relaxation_and_ground_state": ["The learned potential PET-OMat, first guess at the structure, which DFT may not use (10 atoms): 7 s on 4 vCPUs (Intel Xeon).", "r²SCAN+U single point, 16 runs (10 atoms): from 24 s (3×3×3 k-mesh, light settings) to 5.8 min (3×3×3 k-mesh, spin-polarised) on 4 vCPUs (Intel Xeon), summing to 30 min.", "r²SCAN+U single point, 7 runs (20 atoms, 18 k-points, spin-polarised, light settings): 12 to 25 s each on 16 vCPUs, summing to 2.4 min.", "r²SCAN+U search for the lowest filling of the orbitals, 3 runs (10 atoms, spin-polarised, light settings): from 65 s (8 k-points) to 8.2 min (2×2×2 k-mesh) on 4 vCPUs (Intel Xeon), summing to 11 min.", "r²SCAN+U relaxation, 6 runs (spin-polarised): from 3.0 min (10 atoms, 3×3×3 k-mesh, 7 steps) to 7.6 min (20 atoms, 72 k-points, 2 steps) on 16 vCPUs, summing to 32 min.", "r²SCAN+U single point with band energies, 4 runs (10 atoms, spin-polarised): from 10 s (3×3×3 k-mesh, bands at 14 k-points) to 84 s (144 k-points, bands at 46 k-points) on 16 vCPUs, summing to 2.9 min.", "r²SCAN+U+SOC single point with band energies (10 atoms, 3×3×3 k-mesh, bands at 14 k-points): 1.9 min on 16 vCPUs (AMD EPYC).", "Together these used 13 vCPU-hours."]}}